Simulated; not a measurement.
{"molecule": "IrOCl2", "what": "How dichlorooxoiridium ionises, takes up an electron and breaks into ions, in the gas", "formula": "Cl2IrO", "about": "Each species is calculated as one molecule in vacuum, in its lowest form found. Molecules are chosen to fill series, and some have never been made.", "series": ["The ions of MOCl2, in the gas", "The ions of Ir(O)X2, in the gas", "The ions of IrOₙCl2, in the gas", "The ions of IrOClₙ, in the gas", "Ions by the loss of O from MOCl2, in the gas", "Ions by the loss of O from Ir(O)X2, in the gas", "Ions by the loss of O from IrOClₙ, in the gas", "Ions by the loss of Cl from MOCl2, in the gas", "Ions by the loss of X from Ir(O)X2, in the gas", "Ions by the loss of Cl from IrOₙCl2, in the gas", "Ions by the loss of Cl from IrOClₙ, in the gas"], "method": {"program": "PySCF 2.15.1, with density fitting. Our own code converges most of its orbitals, by direct minimisation, moves the atoms, and does some of its sums in a faster order.", "structures": "Relaxed in ωB97X-D3(BJ) and def2-TZVP (def2-SVP on C and H past 12 atoms), with core potentials beyond Kr, and with diffuse s and p functions for an anion. Differences of its forces gave the harmonic vibrations. Hirshfeld's charges and spins rest on spherical, spin-restricted Hartree–Fock atoms in their ground configurations, with fractional fillings.", "search": "A neutral's shapes, conformers and spins were searched with the learned potential OrbMol-v2, and then with DFT. Each ion was relaxed in its likely spins, first in def2-SVP, from the neutral's structure, from forms that the potential proposed and, with up to 8 atoms, from stretched and bent ones. It's the lowest form that any start reached, even if its bonds changed. Other isomers weren't searched for, and may lie lower.", "energies": "Differences of single points on those structures, with all electrons and scalar relativity (X2C), in x2c-TZVPPall with diffuse s, p and d functions (on H, x2c-TZVPall with a diffuse s). Each electronic state is the lowest found in ωB97X-D3(BJ), and the other methods start from it. Open shells are unrestricted, and so is a singlet where that was found to lower it. The main method is ωB97M-V, whose VV10 term is added after convergence, and B2GP-PLYP is a double hybrid. Each species has the spin that is lowest in ωB97M-V, unless all three other functionals put another lower. PBE0, and r²SCAN more so, tend to spread a hole or an extra electron too widely, which makes such ions too stable. An anion counts only if it holds its electron, in ωB97M-V and at its own structure, since the energy of one that doesn't depends on the basis.", "CCSD(T)": "On BHandHLYP's determinant of the same state, in x2c-QZVPPall with diffuse s to f functions (on H, x2c-TZVPPall with diffuse s and p). The empty orbitals are cut to the natural ones with fillings over about 10⁻⁴, and MP2 adds the rest. The valence is correlated, with the outer core of groups 1 to 12 and the filled d shell of groups 13 and 14. It isn't extrapolated to a complete basis.", "shared_terms": "Every method's value includes the same spin–orbit shift, from two-component X2C with Boettger's screening, in a split-valence basis, with 30% exact and 70% non-collinear Slater exchange, whose spin part is scaled where a transition metal's spin would otherwise change. In tests that scaling itself lowered a state by up to 0.14 eV (2% of an ionisation energy), and which states had it isn't recorded. The shift can also miss much of a degenerate level's lowering, which matters most in small radicals of heavy metals. Adiabatic values and thresholds are for 0 K, with the same unscaled zero-point energies. Vertical ones have none. An affinity is positive where the anion lies below the neutral.", "neutrals_whose_search_was_refined_in_PBE0-D3(BJ)_in_dft": ["IrCl2"]}, "checks_against_measurements": ["On 24 measured vertical ionisation energies of transition metals' compounds (d⁰ and d¹⁰ halides and oxides, metallocenes and two carbonyls), ωB97M-V is off by a mean of 0.22 eV (2.3%), which passes the limit of 5% that was set beforehand, as do its trends. It had no case like this one, so this counts as unchecked.", "On 23 measured adiabatic ionisation energies of transition metals' compounds (small oxides, carbonyls, Cp compounds and three monofluorides), ωB97M-V is off by a mean of 0.22 eV (2.9%), which passes the limit of 5% that was set beforehand, as do its trends. It had no case like this one, so this counts as unchecked.", "On 36 measured adiabatic electron affinities of transition metals' compounds (mostly oxides and carbonyls, with only two halides), ωB97M-V is off by a mean of 0.20 eV (9.8%), which passes the limit of 12% that was set beforehand, as do its trends. It had no case like this one, so this counts as unchecked.", "On 14 measured vertical detachment energies (two thirds of them of metal halides' closed-shell anions), ωB97M-V is off by a mean of 0.13 eV (2.7%), but that is too few to judge. It gave no value for 1 more. Its mean signed error is -2.0%, and its largest is 0.22 eV. Its differences between related molecules are 17% off, and 5 of the 5 that are clearly not zero have the right sign. The other methods' mean errors are PBE0-D3(BJ) 11.1% on 14, r²SCAN-D4 15.0% on 14, B2GP-PLYP-D3(BJ) 5.4% on 14, CCSD(T) 1.2% on 14.", "On 16 measured thresholds of dissociative ionisation (of halomethanes, three hydrides and three carbonyls), ωB97M-V is off by a mean of 0.25 eV (2.1%), which passes the limit of 3% that was set beforehand, as do its trends. It had no case like this one, so this counts as unchecked.", "Vertical affinities and the other thresholds have no check of their own."], "check_of_the_search": "120 of these molecules, of up to 25 atoms, were drawn at random and calculated again from other starts, with twice the search. Of 63 main-group ones, 59 kept their ionisation energies and adiabatic affinity within 0.05 eV (about 0.5% of an ionisation energy), and in 1 a value changed by over 0.2 eV or only one search found the ion. Of 57 with a transition metal, 54 kept their ionisation energies and adiabatic affinity within 0.05 eV (about 0.5% of an ionisation energy), and in none a value changed by over 0.2 eV or only one search found the ion.", "check_in_a_second_code": "Psi4 1.11 repeated ωB97M-V's single points for 56 small molecules drawn at random, from its own first guess and with no search for the electronic state. Of 99 adiabatic ionisation energies and affinities, 88 agree within 0.02 eV (about 0.2% of an ionisation energy, or 1% of an affinity), and 9 differ by over 0.1 eV. In 8 of those Psi4's total energies are the higher, as they would be if it stopped in a higher state. The median difference is 0.3 meV. ", "doubts": ["Some of these results are doubtful; see the notes after them."], "ionisation": {"vertical_ionisation_energy": {"eV": {"ωB97M-V": 10.02, "PBE0-D3(BJ)": 9.85, "r²SCAN-D4": 9.54, "B2GP-PLYP-D3(BJ)": 9.49, "CCSD(T)": 9.65}, "agreement": "They agree on its sign, and span 0.53 eV (5% of ωB97M-V's).", "of_which_eV": {"spin–orbit": -0.06}}, "adiabatic_ionisation_energy": {"eV": {"ωB97M-V": 9.81, "PBE0-D3(BJ)": 9.67, "r²SCAN-D4": 9.46, "B2GP-PLYP-D3(BJ)": 9.45, "CCSD(T)": 9.58}, "agreement": "They agree on its sign, and span 0.36 eV (4% of ωB97M-V's).", "of_which_eV": {"zero-point": 0.01, "spin–orbit": -0.02}}, "the_ion's_relaxation_from_the_neutral's_structure_in_ωB97M-V_eV": -0.25, "the_orbital_that_is_emptied_in_ωB97M-V": {"percent_on": {"Ir 5d": 54, "O 2p": 35, "Cl 3p": 10}, "rms_radius_Å": 1.5, "without_that_electron_it_is_a": "singlet"}}, "attachment": {"vertical_electron_affinity": {"eV": {"ωB97M-V": 2.62, "PBE0-D3(BJ)": 2.46, "r²SCAN-D4": 2.29, "B2GP-PLYP-D3(BJ)": 2.35, "CCSD(T)": 2.51}, "agreement": "They agree on its sign, and span 0.33 eV (13% of ωB97M-V's).", "of_which_eV": {"spin–orbit": 0.34}}, "adiabatic_electron_affinity": {"eV": {"ωB97M-V": 2.89, "PBE0-D3(BJ)": 2.75, "r²SCAN-D4": 2.64, "B2GP-PLYP-D3(BJ)": 2.71, "CCSD(T)": 2.8}, "agreement": "They agree on its sign, and span 0.25 eV (9% of ωB97M-V's).", "of_which_eV": {"zero-point": 0.03, "spin–orbit": 0.04}}, "anion's_vertical_detachment_energy": {"eV": {"ωB97M-V": 3.5, "PBE0-D3(BJ)": 3.37, "r²SCAN-D4": 3.17, "B2GP-PLYP-D3(BJ)": 3.31, "CCSD(T)": 3.25}, "agreement": "They agree on its sign, and span 0.33 eV (9% of ωB97M-V's).", "of_which_eV": {"spin–orbit": -0.12}}, "the_ion's_relaxation_from_the_neutral's_structure_in_ωB97M-V_eV": -0.54, "the_extra_electron's_orbital_in_the_relaxed_anion_in_ωB97M-V": {"percent_on": {"Ir 5d": 51, "O 2p": 26, "Cl 3p": 21}, "rms_radius_Å": 1.7, "without_that_electron_it_is_a": "doublet"}}, "breaking": {"a_threshold_is": "The least energy that an electron has to bring, for two parts at rest in their lowest forms. An ion can appear later than that, since no barrier or rate of breaking is calculated, and attachment happens only at the molecule's resonances, which aren't calculated either. A negative threshold means that the step gives out energy. To break a bond into neutrals or an ion pair, an electron usually has to excite the molecule first, which can take several eV more than the energy given. Only the breaks that are listed were calculated, and another, such as one within a ligand or the loss of H2 or HX, may need less.", "breaks": [{"parts": [{"species": "IrCl2", "name": "iridium dichloride", "spins": {"IrCl2": "quartet", "IrCl2⁺": "quintet", "IrCl2⁻": "triplet"}, "in_ωB97M-V_eV": {"adiabatic ionisation energy": 10.08, "adiabatic electron affinity": 3.04}}, {"species": "O", "name": "oxygen atom", "spins": {"O": "triplet", "O⁺": "quartet", "O⁻": "doublet"}, "in_ωB97M-V_eV": {"adiabatic ionisation energy": 13.79, "adiabatic electron affinity": 1.47}}], "thresholds": [{"bond dissociation energy at 0 K": "IrOCl2 → IrCl2 + O", "eV": {"ωB97M-V": 3.99, "PBE0-D3(BJ)": 4.23, "r²SCAN-D4": 4.65, "B2GP-PLYP-D3(BJ)": 4.59, "CCSD(T)": 4.3}, "agreement": "They agree on its sign, and span 0.66 eV (17% of ωB97M-V's).", "of_which_eV": {"zero-point": -0.09, "spin–orbit": -0.27}}, {"dissociative ionisation": "e⁻ + IrOCl2 → IrCl2⁺ + O + 2 e⁻", "eV": {"ωB97M-V": 14.07, "PBE0-D3(BJ)": 14.0, "r²SCAN-D4": 14.37, "B2GP-PLYP-D3(BJ)": 14.47, "CCSD(T)": 14.28}, "agreement": "They agree on its sign, and span 0.47 eV (3% of ωB97M-V's).", "of_which_eV": {"zero-point": -0.09, "spin–orbit": -0.29}, "dissociation_energy_of_IrOCl2⁺_into_these_in_ωB97M-V_eV": 4.25}, {"dissociative ionisation": "e⁻ + IrOCl2 → IrCl2 + O⁺ + 2 e⁻", "eV": {"ωB97M-V": 17.78, "PBE0-D3(BJ)": 18.06, "r²SCAN-D4": 18.34, "B2GP-PLYP-D3(BJ)": 18.23, "CCSD(T)": 17.8}, "agreement": "They agree on its sign, and span 0.56 eV (3% of ωB97M-V's).", "of_which_eV": {"zero-point": -0.09, "spin–orbit": -0.27}, "dissociation_energy_of_IrOCl2⁺_into_these_in_ωB97M-V_eV": 7.97}, {"dissociative attachment": "e⁻ + IrOCl2 → IrCl2⁻ + O", "eV": {"ωB97M-V": 0.95, "PBE0-D3(BJ)": 1.29, "r²SCAN-D4": 1.77, "B2GP-PLYP-D3(BJ)": 1.52, "CCSD(T)": 1.23}, "agreement": "They agree on its sign, and span 0.82 eV (86% of ωB97M-V's).", "of_which_eV": {"zero-point": -0.1, "spin–orbit": -0.28}, "dissociation_energy_of_IrOCl2⁻_into_these_in_ωB97M-V_eV": 3.84}, {"dissociative attachment": "e⁻ + IrOCl2 → IrCl2 + O⁻", "eV": {"ωB97M-V": 2.52, "PBE0-D3(BJ)": 2.86, "r²SCAN-D4": 3.16, "B2GP-PLYP-D3(BJ)": 3.21, "CCSD(T)": 2.91}, "agreement": "They agree on its sign, and span 0.69 eV (27% of ωB97M-V's).", "of_which_eV": {"zero-point": -0.09, "spin–orbit": -0.28}, "dissociation_energy_of_IrOCl2⁻_into_these_in_ωB97M-V_eV": 5.41}, {"ion pair": "e⁻ + IrOCl2 → IrCl2⁺ + O⁻ + e⁻", "eV": {"ωB97M-V": 12.6, "PBE0-D3(BJ)": 12.64, "r²SCAN-D4": 12.88, "B2GP-PLYP-D3(BJ)": 13.1, "CCSD(T)": 12.88}, "agreement": "They agree on its sign, and span 0.50 eV (4% of ωB97M-V's).", "of_which_eV": {"zero-point": -0.09, "spin–orbit": -0.29}}]}, {"parts": [{"species": "IrOCl", "name": "chlorooxoiridium", "spins": {"IrOCl": "singlet", "IrOCl⁺": "doublet", "IrOCl⁻": "doublet"}, "in_ωB97M-V_eV": {"adiabatic ionisation energy": 10.07, "adiabatic electron affinity": 2.69}}, {"species": "Cl", "name": "chlorine atom", "spins": {"Cl": "doublet", "Cl⁺": "triplet", "Cl⁻": "singlet"}, "in_ωB97M-V_eV": {"adiabatic ionisation energy": 12.99, "adiabatic electron affinity": 3.59}}], "thresholds": [{"bond dissociation energy at 0 K": "IrOCl2 → IrOCl + Cl", "eV": {"ωB97M-V": 2.98, "PBE0-D3(BJ)": 3.18, "r²SCAN-D4": 3.29, "B2GP-PLYP-D3(BJ)": 2.9, "CCSD(T)": 2.76}, "agreement": "They agree on its sign, and span 0.53 eV (18% of ωB97M-V's).", "of_which_eV": {"zero-point": -0.05, "spin–orbit": -0.3}}, {"dissociative ionisation": "e⁻ + IrOCl2 → IrOCl⁺ + Cl + 2 e⁻", "eV": {"ωB97M-V": 13.05, "PBE0-D3(BJ)": 13.15, "r²SCAN-D4": 13.24, "B2GP-PLYP-D3(BJ)": 13.09, "CCSD(T)": 12.91}, "agreement": "They agree on its sign, and span 0.33 eV (3% of ωB97M-V's).", "of_which_eV": {"zero-point": -0.04, "spin–orbit": -0.09}, "dissociation_energy_of_IrOCl2⁺_into_these_in_ωB97M-V_eV": 3.24}, {"dissociative ionisation": "e⁻ + IrOCl2 → IrOCl + Cl⁺ + 2 e⁻", "eV": {"ωB97M-V": 15.97, "PBE0-D3(BJ)": 16.15, "r²SCAN-D4": 16.32, "B2GP-PLYP-D3(BJ)": 15.78, "CCSD(T)": 15.66}, "agreement": "They agree on its sign, and span 0.66 eV (4% of ωB97M-V's).", "of_which_eV": {"zero-point": -0.05, "spin–orbit": -0.27}, "dissociation_energy_of_IrOCl2⁺_into_these_in_ωB97M-V_eV": 6.15}, {"dissociative attachment": "e⁻ + IrOCl2 → IrOCl⁻ + Cl", "eV": {"ωB97M-V": 0.29, "PBE0-D3(BJ)": 0.52, "r²SCAN-D4": 0.69, "B2GP-PLYP-D3(BJ)": 0.47, "CCSD(T)": 0.17}, "agreement": "They agree on its sign, and span 0.52 eV (179% of ωB97M-V's).", "of_which_eV": {"zero-point": -0.06, "spin–orbit": -0.26}, "dissociation_energy_of_IrOCl2⁻_into_these_in_ωB97M-V_eV": 3.18}, {"dissociative attachment": "e⁻ + IrOCl2 → IrOCl + Cl⁻", "eV": {"ωB97M-V": -0.61, "PBE0-D3(BJ)": -0.34, "r²SCAN-D4": -0.28, "B2GP-PLYP-D3(BJ)": -0.61, "CCSD(T)": -0.76}, "agreement": "They agree on its sign, and span 0.48 eV (79% of ωB97M-V's).", "of_which_eV": {"zero-point": -0.05, "spin–orbit": -0.26}, "dissociation_energy_of_IrOCl2⁻_into_these_in_ωB97M-V_eV": 2.28}, {"ion pair": "e⁻ + IrOCl2 → IrOCl⁺ + Cl⁻ + e⁻", "eV": {"ωB97M-V": 9.47, "PBE0-D3(BJ)": 9.63, "r²SCAN-D4": 9.67, "B2GP-PLYP-D3(BJ)": 9.58, "CCSD(T)": 9.39}, "agreement": "They agree on its sign, and span 0.28 eV (3% of ωB97M-V's).", "of_which_eV": {"zero-point": -0.04, "spin–orbit": -0.05}}]}], "notes": ["In ωB97M-V the lowest dissociative ionisation here is e⁻ + IrOCl2 → IrOCl⁺ + Cl + 2 e⁻, at 13.05 eV. It's the lowest in the other methods too.", "In ωB97M-V the lowest dissociative attachment here is e⁻ + IrOCl2 → IrOCl + Cl⁻, at -0.61 eV. It's the lowest in the other methods too."]}, "structures": [{"species": "IrOCl2", "spin": "doublet", "⟨S²⟩_in_ωB97M-V": 0.76, "spins_relaxed": ["doublet", "quartet", "sextet"], "starts_relaxed": {"by the learned potential": 30, "by DFT": 15}, "in_ωB97X-D3(BJ)": {"parts": [{"part": "Ir", "count": 1, "Hirshfeld_charge_e": 0.38, "Hirshfeld_spin": 0.58}, {"part": "O", "count": 1, "distances_Å": {"Ir–O": 1.657}, "Hirshfeld_charge_e": -0.17, "Hirshfeld_spin": 0.37}, {"part": "Cl", "count": 2, "distances_Å": {"Ir–Cl": 2.187}, "Hirshfeld_charge_e": -0.1, "Hirshfeld_spin": 0.02}], "angles_degrees": {"Cl–Ir–Cl": [119], "Cl–Ir–O": [120, 121]}, "zero_point_energy_eV": 0.148, "harmonic_wavenumbers_cm⁻¹": "111 139 202 421 438 1083", "atoms_Å": "Ir 0.000 0.000 0.000; O -1.577 -0.506 -0.064; Cl 1.160 -0.199 1.843; Cl 0.953 0.878 -1.761"}}, {"species": "IrOCl2⁺", "spin": "singlet", "spins_relaxed": ["singlet", "triplet", "quintet"], "electronic_energies_of_other_low_spins_over_this_one_eV": {"triplet": {"ωB97M-V": 0.23, "PBE0-D3(BJ)": 0.13, "r²SCAN-D4": 0.08, "B2GP-PLYP-D3(BJ)": 0.42}}, "starts_relaxed": {"by the learned potential": 44, "by DFT": 17}, "in_ωB97X-D3(BJ)": {"parts": [{"part": "Ir", "count": 1, "Hirshfeld_charge_e": 0.68}, {"part": "O", "count": 1, "distances_Å": {"Ir–O": 1.612}, "Hirshfeld_charge_e": 0.02}, {"part": "Cl", "count": 2, "distances_Å": {"Ir–Cl": 2.13}, "Hirshfeld_charge_e": 0.15}], "angles_degrees": {"Cl–Ir–Cl": [109], "Cl–Ir–O": [126]}, "zero_point_energy_eV": 0.161, "harmonic_wavenumbers_cm⁻¹": "139 169 176 469 484 1165", "atoms_Å": "Ir 0.000 0.000 0.000; O -1.526 -0.516 -0.061; Cl 1.280 -0.098 1.700; Cl 1.075 0.893 -1.608"}}, {"species": "IrOCl2⁻", "spin": "triplet", "⟨S²⟩_in_ωB97M-V": 2.01, "spins_relaxed": ["singlet", "triplet", "quintet"], "electronic_energies_of_other_low_spins_over_this_one_eV": {"singlet": {"ωB97M-V": 0.22, "PBE0-D3(BJ)": 0.22, "r²SCAN-D4": 0.23, "B2GP-PLYP-D3(BJ)": 0.22, "note": "This is a mixture of spins (⟨S²⟩ is 0.81 in ωB97M-V), so the pure singlet's gap may differ much. It's probably about twice as large."}}, "starts_relaxed": {"by the learned potential": 60, "by DFT": 19}, "in_ωB97X-D3(BJ)": {"parts": [{"part": "Ir", "count": 1, "Hirshfeld_charge_e": 0.09, "Hirshfeld_spin": 1.19}, {"part": "O", "count": 1, "distances_Å": {"Ir–O": 1.716}, "Hirshfeld_charge_e": -0.32, "Hirshfeld_spin": 0.68}, {"part": "Cl", "count": 2, "distances_Å": {"Ir–Cl": 2.308}, "Hirshfeld_charge_e": -0.39, "Hirshfeld_spin": 0.07}], "angles_degrees": {"Cl–Ir–Cl": [151], "Cl–Ir–O": [104, 105]}, "zero_point_energy_eV": 0.121, "harmonic_wavenumbers_cm⁻¹": "98 102 122 321 329 979", "atoms_Å": "Ir 0.000 0.000 0.000; O -1.605 -0.595 -0.111; Cl 0.652 -0.460 2.166; Cl 0.441 0.864 -2.094"}}], "notes_on_the_results": {"doubts": ["ωB97M-V is 0.38 eV from CCSD(T) for e⁻ + IrOCl2 → IrCl2 + O⁻ (and over 0.35 eV for the vertical ionisation energy), so the main value is unsure.", "CCSD(T) is unsure, since its triples move it by 0.80 eV for e⁻ + IrOCl2 → IrCl2 + O⁺ + 2 e⁻ (and over 0.6 eV for 3 more thresholds).", "The spin–orbit shift, which is only rough for a transition metal's ions, is 0.34 eV for the vertical electron affinity.", "In the reference determinant of CCSD(T), IrOCl is a mixture of spins (⟨S²⟩ is 0.26, against 0.00 for a pure singlet), which makes CCSD(T) less sure.", "In the reference determinant of B2GP-PLYP-D3(BJ), IrOCl⁺ is a mixture of spins (⟨S²⟩ is 0.99, against 0.75 for a pure doublet), which makes B2GP-PLYP-D3(BJ) less sure.", "The quartet of IrOCl⁻ lies too close to its doublet to be sure of its spin.", "In the reference determinant of B2GP-PLYP-D3(BJ), IrOCl⁻ is a mixture of spins (⟨S²⟩ is 1.02, against 0.75 for a pure doublet), which makes B2GP-PLYP-D3(BJ) less sure.", "In the reference determinant of CCSD(T), IrOCl2⁻ at the neutral's structure is a mixture of spins (⟨S²⟩ is 0.43, against 0.00 for a pure singlet), which makes CCSD(T) and B2GP-PLYP-D3(BJ) less sure.", "In the reference determinant of B2GP-PLYP-D3(BJ), IrOCl2 at the anion's structure is a mixture of spins (⟨S²⟩ is 0.93, against 0.75 for a pure doublet), which makes B2GP-PLYP-D3(BJ) less sure."]}, "run_times": ["search over shapes, conformers and spins, with the learned potential OrbMol-v2, 2 runs (3 to 4 atoms): 14 to 16 s each on 4 vCPUs (AMD EPYC).", "ωB97X-D3(BJ) relaxations of a neutral species, with its vibrations, and its single points in four functionals and with spin–orbit coupling, and its ions at that structure, its Hartree–Fock orbitals and its dipole in small fields, in PySCF, 5 runs (1 to 4 atoms): 20 to 1,768 s each on 4 vCPUs (AMD EPYC).", "CCSD(T) in a quadruple-zeta basis, in PySCF, 6 runs (4 atoms): 134 to 1,527 s each on 16 vCPUs (AMD EPYC).", "search over the ions' shapes, conformers and spins, with the learned potential OrbMol-v2, 3 runs (3 to 4 atoms): 23 to 36 s each on 4 vCPUs (AMD EPYC).", "ωB97X-D3(BJ) relaxations of a cation, with its vibrations, and its single points in four functionals and with spin–orbit coupling, in PySCF, 5 runs (1 to 4 atoms): 7 to 1,186 s each on 4 vCPUs (AMD EPYC).", "ωB97X-D3(BJ) relaxations of an anion, with its vibrations, and its single points in four functionals and with spin–orbit coupling, in PySCF, 5 runs (1 to 4 atoms): 10 to 1,729 s each on 4 vCPUs (AMD EPYC).", "CCSD(T) in a quadruple-zeta basis, in PySCF, 12 runs (3 atoms): 242 to 863 s each on 8 vCPUs (AMD EPYC, Intel Xeon).", "CCSD(T) in a quadruple-zeta basis, in PySCF, 6 runs (1 atoms): 5 to 10 s each on 4 vCPUs (AMD EPYC).", "a repeat of two charges' ωB97M-V single points, for the orbital between them, in PySCF, 2 runs (4 atoms): 38 to 58 s each on 4 vCPUs (AMD EPYC)."]}